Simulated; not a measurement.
{"subject": "Segregation of Cl in place of Si to the (111) twin boundary of NiSi (MnP type)", "series": ["Guests in place of Si at the (111) twin boundary of NiSi (MnP type), in which the guest changes", "Cl in place of Si at the grain boundaries of NiSi (MnP type), in which the boundary changes"], "method": "Plane-wave PAW r²SCAN in our DFT code, at a cutoff of 480 eV, with no spin–orbit coupling, zero-point energy or entropy. The periodic cell has 240 sites and one guest for every 1.14 nm² of the boundary, 10.1 Å from its images. Its size is fixed, and its second boundary, whose atoms are held, is 12.7 Å away. The learned potential PET-MAD proposed forms at the boundary from 36 starts. r²SCAN relaxed 6 of those forms, mostly the likeliest to be lowest. The perfect crystal, in a cell of 96 sites, was searched likewise. Throughout, the perfect crystal included, the guest replaces one Si atom. It may prefer another sort of site, which isn't compared here. A guest beside a vacancy wasn't tried, and a large one may lie lower there. Relaxations ran to 0.015 eV/Å, looser than the program's default, on 4 k-points with a Gaussian smearing of 0.25 eV. Each energy is a single point on 21 k-points, at a smearing of 0.15 eV, with a search for lower electronic states, extrapolated to no smearing. In those the program solves a few k-points and interpolates to the rest, which isn't its default, and the search's trials take a coarser mesh. The other cells' meshes are about as dense. The other methods are such single points on r²SCAN's lowest structures, scaled to their own volume of NiSi: PBEsol (390 eV, lengths × 0.9978) and RPBE (390 eV, lengths × 1.0162). Neighbours are an element's atoms up to 1.25 times as far as its nearest. A Bader charge is left out where the program warned that the basins are ill-defined. A segregation energy is a form's energy less that of the guest's lowest form in the perfect crystal, so a negative one means that the boundary binds it. Whether the guest would dissolve or precipitate isn't tested.", "known_errors": "In our tests on 6 cases in conducting compounds, twice the area moved the lowest segregation energy by 0.03 eV on average (3% of the mean size, and at most 0.05 eV), and the change in the work of separation by 0.02 eV on average (2% of the mean size, and at most 0.03 eV). Harder searches on other potentials found a form over 0.05 eV lower, in the bulk or at the boundary, in 1 of 20 random cases, and on the faces in 1 of 20. The wider cells were of NiAl, RuAl and TiN, the searches were in those, ZrN and TaN, and neither had a silicide or an antisite.", "lab_check": "Too few measurements could be compared to pass or fail our segregation energies in conducting compounds. Against the only one, a loosely measured free energy in NiAl, r²SCAN bound the guest too strongly, by 438% of the measured size.", "clean_boundary": {"method": "r²SCAN", "crystal": "MnP type", "disorientation_deg": 83.43, "energy_J_m2": 0.748, "excess_volume_A": 0.21, "work_of_separation_J_m2": 3.09, "roomiest_hole_radius_A": 2.15, "roomiest_hole_radius_in_the_bulk_A": 1.93, "repeat_in_coincidence_cells": 1, "found_by": "A search of 1,863 trials on interatomic potentials, ranked by the learned PET-MAD, varied the grains' slide, the boundary's number of atoms and its repeat, at the crystal's composition. r²SCAN relaxed the lowest candidates, and this is the lowest of those that ended soundly, or the simplest that ties with it."}, "in_the_perfect_crystal": [{"form": "in place of Si", "r²SCAN": {"site_without_the_guest": {"neighbours": "6 Ni at a mean 2.34 Å and 4 Si at a mean 2.91 Å", "Voronoi_volume_A3": 12.3}, "guest_to_neighbours_A": {"Ni": [2.22, 2.32, 2.32, 2.54, 2.55, 2.56], "Si": [2.92, 2.92, 2.98, 3.32, 3.32, 3.34, 3.34, 3.35, 3.36, 3.4, 3.58, 3.58]}, "guest_Voronoi_volume_A3": 13.7, "largest_move_of_the_host_A": 0.17, "guest_Bader_charge_e": -0.57}}], "at_the_boundary": [{"form": "in place of Si, 1.6 Å from the plane", "such_places_per_nm2": 5.25, "r²SCAN": {"site_without_the_guest": {"neighbours": "6 Ni at a mean 2.35 Å and 3 Si at a mean 2.80 Å", "Voronoi_volume_A3": 12.5}, "guest_to_neighbours_A": {"Ni": [2.25, 2.32, 2.44, 2.47, 2.51, 2.74], "Si": [2.92, 2.93, 3.12, 3.23, 3.24, 3.38, 3.46, 3.48, 3.5, 3.62, 3.64]}, "guest_Voronoi_volume_A3": 14.3, "largest_move_of_the_host_A": 0.33, "segregation_energy_eV": -0.67}}, {"form": "in place of Si, 1.3 Å from the plane (the roomiest site)", "such_places_per_nm2": 5.25, "r²SCAN": {"site_without_the_guest": {"neighbours": "5 Ni at a mean 2.31 Å and 6 Si at a mean 2.95 Å", "Voronoi_volume_A3": 13.1}, "guest_off_that_site_A": 0.54, "guest_to_neighbours_A": {"Ni": [2.25, 2.27, 2.34, 2.44], "Si": [2.53, 3.07, 3.1, 3.1]}, "guest_Voronoi_volume_A3": 14.8, "largest_move_of_the_host_A": 0.25, "guest_Bader_charge_e": -0.6, "segregation_energy_eV": -0.55}}, {"form": "in place of Si, 1.1 Å from the plane", "such_places_per_nm2": 5.25, "r²SCAN": {"site_without_the_guest": {"neighbours": "5 Ni at a mean 2.35 Å and 2 Si at a mean 2.41 Å", "Voronoi_volume_A3": 12.8}, "guest_off_that_site_A": 0.52, "guest_to_neighbours_A": {"Si": [2.2], "Ni": [2.32, 2.36, 2.58, 2.61, 2.77]}, "guest_Voronoi_volume_A3": 15.0, "largest_move_of_the_host_A": 0.33, "guest_Bader_charge_e": -0.76, "segregation_energy_eV": -0.43}}, {"form": "in place of Si, 1.3 Å from the plane", "such_places_per_nm2": 5.25, "r²SCAN": {"site_without_the_guest": {"neighbours": "6 Ni at a mean 2.35 Å and 3 Si at a mean 2.79 Å", "Voronoi_volume_A3": 12.5}, "guest_off_that_site_A": 0.38, "guest_to_neighbours_A": {"Ni": [2.18, 2.25, 2.35, 2.38, 2.63], "Si": [2.9, 2.94, 3.06, 3.3, 3.32, 3.37, 3.42, 3.45, 3.53, 3.56]}, "guest_Voronoi_volume_A3": 14.0, "largest_move_of_the_host_A": 0.25, "guest_Bader_charge_e": -0.56, "segregation_energy_eV": -0.25}}, {"form": "in place of Si, 3.5 Å from the plane (the tightest site)", "such_places_per_nm2": 5.25, "r²SCAN": {"site_without_the_guest": {"neighbours": "6 Ni at a mean 2.32 Å and 6 Si at a mean 3.04 Å", "Voronoi_volume_A3": 12.1}, "guest_to_neighbours_A": {"Ni": [2.23, 2.32, 2.38, 2.46, 2.48, 2.53], "Si": [2.88, 2.94, 3.03, 3.22, 3.31, 3.32, 3.32, 3.33, 3.35, 3.48]}, "guest_Voronoi_volume_A3": 13.5, "largest_move_of_the_host_A": 0.15, "guest_Bader_charge_e": -0.57, "segregation_energy_eV": -0.02}}], "lowest_form": {"segregation_energy_eV": {"r²SCAN": -0.67, "PBEsol": -0.61, "RPBE": -0.6}, "agreement": "The methods agree on the sign. In r²SCAN, PBEsol and RPBE the boundary binds the guest. They span 0.07 eV, or 10% of the largest.", "second_code": "On the same structures and the relaxations' k-points, VASP's r²SCAN differs from our DFT code's by -0.014 eV, or 2.1% of the value."}, "cohesion": {"method": "The cell is parted at the weakest cut that was found for the clean boundary (others may be as weak) by 13 Å of vacuum, with a dipole correction, and relaxed. The change in the work of separation is the guest's energy on the faces less that in its lowest form at the boundary (Rice and Wang's measure), so a positive one strengthens it and a negative one embrittles it. This is ideal brittle parting, with no plasticity, and it matters only as far as the guest gathers there. r²SCAN relaxed 3 of the potential's forms on the faces.", "lab_check": "Too few measurements could be compared to pass or fail our changes to cohesion in conducting compounds. r²SCAN had the right sign for 0 of 2 guests that mechanical tests find to strengthen NiAl's boundaries, or for 2 of 2 with the guest left where the cut finds it. No other compound was checked.", "with_the_guest_in_its_lowest_form_on_or_just_under_either_face": {"form": "1.7 Å beyond the outermost plane of a face that ends in Ni, with one Si site left empty on the other face", "r²SCAN": {"site_without_the_guest": {"neighbours": "4 Ni at a mean 2.37 Å and 2 Si at a mean 2.57 Å"}, "guest_to_neighbours_A": {"Ni": [2.22, 2.25]}, "largest_move_of_the_host_A": 0.7, "guest_Bader_charge_e": -0.56, "change_in_work_function_eV": 0.42, "segregation_energy_eV": -4.25}, "change_in_work_of_separation_eV_per_guest": {"r²SCAN": -3.58, "PBEsol": -3.31, "RPBE": -3.56}, "at_this_coverage": {"r²SCAN": {"J_m2": -0.5, "percent_of_the_clean_work": -16.3}}, "agreement": "The methods agree on the sign. In r²SCAN, PBEsol and RPBE it lowers the work of separation of the boundary. They span 0.27 eV, or 8% of the largest."}, "with_the_guest_left_where_that_cut_finds_it": "the same form"}, "structure": {"about": "The lowest form at the boundary, relaxed in r²SCAN, in Å, from the guest outwards. The boundary is normal to z.", "cell": [[10.385, 6.233, 0.0], [-7.94, 6.233, 0.0], [0.0, 0.0, 25.423]], "atoms": "Cl 0.00 0.00 0.00; Ni 0.38 1.59 1.54; Ni -0.84 -2.16 0.14; Ni -1.90 1.53 -0.09; Ni 1.39 -1.05 1.75; Ni 2.20 0.37 -1.15; Ni -0.07 0.34 -2.72; Si -2.80 -0.76 0.36; Si -0.78 -1.86 -2.13; Si 2.07 2.34 0.12; Si -0.10 0.00 3.22; Si 1.44 -2.90 0.24; Si -0.41 3.35 0.16; Si 1.66 -1.18 -2.80; Si -2.26 1.13 -2.39; Si 1.36 2.08 -2.46; Si -2.46 -0.64 2.58; Ni -0.77 -2.20 2.77; Si 3.57 -0.65 0.34; Ni -0.86 2.88 -2.21; Ni -1.82 1.54 3.01; Ni -3.00 -2.16 -1.35; Ni 3.07 -2.16 -1.28; Ni 0.96 -3.33 -2.20; Ni -3.99 0.37 -1.11; Si 2.08 2.31 2.82; Ni -2.18 -0.87 -3.58; Si 1.45 -2.99 2.84; Si -0.39 3.36 2.78; Ni 1.27 4.07 -1.30; Si -2.22 -3.89 0.11; Si 3.62 -0.66 2.61; Ni 2.13 0.33 3.97; Ni 4.28 1.55 -0.08; Ni 0.00 -4.67 -0.09; Si -4.07 2.31 0.11; Si 3.88 1.13 -2.38; Si -0.44 -0.13 -4.92; Ni 0.97 1.65 -4.77; Ni -4.86 -1.00 1.53; Ni -1.18 -3.40 -3.83; Si -2.22 -3.92 2.79; Ni 3.50 4.05 0.16; Ni 3.94 -0.88 -3.52; Si -0.73 -1.84 4.99; Si -4.42 -1.18 -2.83; Si -4.04 2.31 2.79; Ni 1.81 -0.90 -5.08; Ni 4.29 1.53 3.04; Si -4.67 -2.87 0.16; Ni -0.01 0.33 5.51; Si -0.75 3.15 -4.50; Si 1.08 -3.07 -4.50; Ni -3.97 0.32 3.95; Ni -2.99 -2.17 4.21; Ni -0.02 -4.72 3.05; Si -2.88 -4.15 -2.45; Ni -3.01 2.87 -3.80; Si -0.42 -5.12 -2.35; Ni 3.09 2.87 -3.79; Ni 3.11 -2.19 4.24; Si -4.74 2.13 -2.45; Ni 5.31 -2.20 0.18; Si -0.14 5.05 -2.78; Si -2.91 0.88 -4.97; Si -2.24 1.10 5.28; Si 1.76 5.59 0.33; Si 1.40 2.08 5.37; Si 3.21 0.87 -4.94; Ni -0.85 2.88 5.14; Ni 1.28 4.05 4.23; Si 6.00 0.00 -0.19; Ni 3.50 4.02 2.77; Si 5.35 -1.82 -2.03; Si 1.71 -1.20 5.73; Ni -5.74 1.54 1.48; Si -4.67 -2.92 2.79; Si -6.20 0.01 -0.20; Ni 0.98 -3.37 5.17; Si 1.76 5.56 2.59; Si -2.59 -2.44 -5.32; Ni 5.26 2.90 -2.22; Ni -0.32 -2.13 -6.03; Ni 5.34 -2.20 2.77; Ni -1.17 1.62 -6.28; Ni 6.09 0.34 -2.54; Si 3.86 1.10 5.29; Ni -6.14 0.35 -2.54; Ni -4.29 -0.90 -5.10; Ni 2.12 5.34 -3.54; Si 1.69 3.81 -5.31; Si 6.03 0.00 3.11; Si 3.52 -2.42 -5.30; Ni 6.48 1.58 1.45; Ni -2.15 -0.90 6.46; Si -6.22 -0.01 3.15; Ni -5.16 1.64 -4.72; Si -4.40 -1.19 5.71; Si -2.88 -4.14 5.35; Ni -0.02 5.32 -5.07; Si 1.09 1.91 -7.04; Si -6.85 -1.81 -2.04; Si -1.07 -5.39 -4.95; Si -0.42 -5.14 5.30; Si -4.71 2.07 5.35; Si -5.03 -3.07 -4.51; Si 5.66 -0.14 -4.86; Si 3.55 4.39 4.98; Si -1.07 -0.39 -7.46; Si 5.38 -1.83 4.97; Ni -2.16 4.11 -6.01; Ni 7.41 -0.96 1.45; Ni -1.17 -3.40 6.72; Si -0.12 5.04 5.71; Si 1.39 -1.37 -7.37; Ni 3.97 -0.90 6.46; Ni 2.80 0.38 -7.25; Ni 0.65 -4.62 -6.26; Si -0.43 -0.15 7.80; Ni 0.97 1.62 7.65; Ni -3.00 2.84 6.71; Ni 5.26 2.88 5.15; Ni 3.11 2.84 6.72; Ni -3.31 0.38 -7.26; Si -0.74 3.15 7.42; Si 1.09 -3.08 7.44; Ni 4.93 1.61 -6.27; Si -6.54 -0.14 -4.86; Ni 6.10 0.34 5.46; Ni -6.12 0.33 5.48; Ni 1.83 -0.91 8.01; Ni -2.47 -2.18 -7.60; Ni 8.23 0.36 -1.02; Si -2.89 0.85 7.86; Si 3.22 0.85 7.86; Si -2.59 2.55 -7.76; Si -0.76 -3.70 -7.76; Ni 2.13 5.33 6.47; Ni 7.06 1.62 -4.73; Ni 3.64 -2.17 -7.59; Ni 1.81 4.07 -7.60; Ni 0.67 0.38 -8.78; Si -5.03 1.90 -7.01; Si -0.44 4.86 -7.37; Si -3.20 -4.34 -7.01; Si -4.72 -1.37 -7.38; Si 3.53 2.54 -7.75; Si -2.58 -2.44 8.22; Ni -0.32 2.89 -8.51; Si 5.03 -0.39 -7.45; Ni -6.43 -2.13 -6.02; Ni -4.28 -0.91 8.00; Ni 8.24 0.33 3.96; Ni -0.32 -2.14 8.95; Si 1.70 3.78 8.23; Ni 1.52 -3.34 -8.50; Si 3.53 -2.45 8.22; Ni -5.15 1.62 7.64; Ni -1.17 1.60 9.19; Ni -1.48 -5.86 -7.26; Si -5.01 -3.08 7.43; Si -1.06 -5.39 7.87; Ni -0.01 5.32 8.00; Si 5.68 -0.14 7.78; Ni -1.49 -0.83 -9.70; Si 2.88 0.71 -9.60; Ni -2.15 4.10 8.93; Si 0.73 -1.61 -9.92; Si -3.23 0.71 -9.60; Si 1.09 1.89 9.93; Si -6.54 -0.15 7.79; Ni -4.59 -3.34 -8.50; Si -0.81 1.37 -10.12; Ni 0.66 -4.63 9.19; Ni -5.45 0.38 -8.77; Si -7.18 -0.38 -7.45; Si -1.07 -0.39 10.37; Si 1.40 -1.37 10.29; Ni -0.71 -3.32 -9.96; Ni 7.07 1.62 7.64; Ni 4.94 1.60 9.18; Ni 2.81 0.37 10.17; Si 1.35 3.61 -9.96; Ni -2.54 2.91 -9.96; Ni -3.30 0.37 10.17; Si -2.93 -2.63 -9.96; Si 3.18 -2.62 -9.96; Ni 4.62 -0.83 -9.70; Ni 3.56 2.91 -9.96; Si -1.10 4.63 -9.92; Ni -2.46 -2.18 10.51; Ni 6.77 0.38 -8.77; Si -1.39 -5.52 -9.60; Ni -6.42 -2.14 8.93; Si -2.58 2.54 10.67; Si 1.02 -4.86 -10.12; Si -5.02 1.90 9.93; Si -3.19 -4.34 9.93; Si -0.75 -3.70 10.67; Ni 3.65 -2.18 10.50; Si -0.44 4.86 10.28; Si -4.71 -1.37 10.28; Si -5.37 -1.61 -9.92; Ni 1.82 4.05 10.51; Ni 1.49 1.68 -11.26; Si 5.30 1.37 -10.12; Si 3.53 2.53 10.67; Si 5.04 -0.39 10.36; Ni 2.42 -0.86 -11.26; Ni 0.66 0.38 11.69; Ni -0.31 2.89 11.41; Ni -1.47 -5.87 10.17; Ni -3.69 -0.86 -11.26; Ni 1.52 -3.35 11.41; Ni -4.62 1.68 -11.26; Ni -7.60 -0.83 -9.70; Ni -2.79 -4.56 -11.26; Ni 0.59 5.38 -11.26; Si -0.81 1.37 -12.39; Si -7.18 -0.40 10.36; Si 0.73 -1.61 -12.59; Ni -1.49 -0.83 12.61; Ni -4.59 -3.35 11.41; Si 2.88 0.71 12.51; Ni -5.44 0.38 11.68; Si -3.23 0.71 12.51; Ni -0.71 -3.32 -12.56; Si 1.35 3.61 -12.56; Ni -2.54 2.91 -12.56; Si -2.93 -2.63 -12.56; Si 3.18 -2.62 -12.56; Si 1.02 -4.86 -12.39; Ni 3.56 2.91 -12.56; Si -1.10 4.63 -12.59; Ni 4.62 -0.83 12.61; Ni 6.77 0.37 11.68; Si 5.30 1.37 -12.39; Si -1.39 -5.52 12.51; Si -5.37 -1.61 -12.59; Ni -7.60 -0.83 12.61"}, "run_times": ["relaxations with the learned potential PET-MAD, which propose the guest's sites, 3 runs (96 to 240 atoms): 63 to 476 s each on 16 vCPUs (AMD EPYC).", "r²SCAN relaxation in our DFT code, 2 runs (96 atoms): 98 to 175 s each on 8 vCPUs (AMD EPYC).", "r²SCAN single point, with a search for lower electronic states, in our DFT code, 2 runs (96 atoms): 336 to 565 s each on 8 vCPUs (AMD EPYC).", "PBEsol stresses of the perfect crystal, for its lattice, in our DFT code (8 atoms): 54 s on 16 vCPUs (AMD EPYC).", "PBEsol single point, with a search for lower electronic states, in our DFT code, 2 runs (96 atoms): 232 to 244 s each on 8 vCPUs (AMD EPYC).", "RPBE stresses of the perfect crystal, for its lattice, in our DFT code (8 atoms): 49 s on 16 vCPUs (AMD EPYC).", "RPBE single point, with a search for lower electronic states, in our DFT code, 2 runs (96 atoms): 263 to 288 s each on 8 vCPUs (AMD EPYC).", "r²SCAN relaxation in our DFT code, 8 runs (240 atoms): 13 to 32 s each on one H200.", "r²SCAN relaxation in our DFT code, 7 runs (240 atoms): 178 to 688 s each on 16 vCPUs (AMD EPYC, Intel Xeon).", "r²SCAN single point, with a search for lower electronic states, in our DFT code (240 atoms): 59 s on one H100.", "r²SCAN single point, with a search for lower electronic states, in our DFT code, 5 runs (240 atoms): 615 to 1,061 s each on 32 vCPUs (AMD EPYC).", "PBEsol single point, with a search for lower electronic states, in our DFT code, 3 runs (240 atoms): 28 to 50 s each on one H200.", "PBEsol single point, with a search for lower electronic states, in our DFT code (240 atoms): 796 s on 16 vCPUs (AMD EPYC).", "RPBE single point, with a search for lower electronic states, in our DFT code, 3 runs (240 atoms): 29 to 46 s each on one H200.", "RPBE single point, with a search for lower electronic states, in our DFT code (240 atoms): 970 s on 16 vCPUs (Intel Xeon).", "r²SCAN single point, with a search for lower electronic states, in our DFT code, 2 runs (240 atoms): 101 to 107 s each on one H200."]}